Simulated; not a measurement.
{"formula": "Ag2HgSnTe2Se2", "space_group": "C2", "property": "quasiparticle band gap", "method": {"name": "G₀W₀ from HSE06 with the DFT code's correction for the incomplete basis, without phonons or spin–orbit coupling", "program": "The DFT code, with the basis correction from", "known_error": "In our tests on 27 compounds of Ag, G₀W₀ from HSE06 with the basis correction and the self-energy's diagonal alone missed 14 measured band gaps by 0.3 eV on average (by 11% in the median) and by 0.8 at worst, and was too wide in 13 and too narrow in 1. It lay from 0.01 eV above to 1.25 eV above the 13 measured optical gaps, which excitons can lower, and differed from them by 20% in the median. Spin–orbit coupling was included in 1 of those tests."}, "notes": ["Spin–orbit coupling on Hg, Sn and Te can narrow the gap by tenths of an eV or more where their p or d states form a band edge, above all a degenerate one."], "structure": {"cell": {"a": 13.925, "b": 6.21, "c": 6.183, "beta": 115.49}, "sites": [["Ag", "4c", 0.2481, 0, 0.2864], ["Hg", "2a", 0, 0.5553, 0], ["Sn", "2b", 0, 0.0563, 0.5], ["Te", "4c", 0.1365, 0.7861, 0.8611], ["Se", "4c", 0.1193, 0.272, 0.3586]], "relaxed_in": "r²SCAN+rVV10", "starting_structure": "a calculated one from the Open Quantum Materials Database"}, "values": {"band_gap_eV": 0.64, "gap_type": "direct", "valence_top_at": "Γ", "conduction_bottom_at": "Γ", "least_direct_gap_eV": 0.64, "numerical_error_eV": 0.26, "quasiparticle_weight_at_valence_top": 0.72, "quasiparticle_weight_at_conduction_bottom": 0.74, "gap_between_the_same_states_in_HSE06_eV": 0.45, "gap_between_the_same_states_with_bare_exchange_eV": 5.0, "band_gap_with_spin_orbit_eV": null}, "ground_state": {"method": "r²SCAN+rVV10", "program": "dft", "energy_above_hull_meV_per_atom": 39, "band_gap_eV": 0.12, "band_gap_with_spin_orbit_eV": 0.0, "magnetic_order": "none"}, "notes_on_the_results": {"notes": ["On 48 k-points, with the screening and the empty bands cut off at 100 eV, G₀W₀'s gap is an unconverged 0.46 eV between the final edge states. Extrapolating the mesh, from 24 and 48 points, changes that by +0.06 eV. The DFT code's own correction for the incomplete basis, taken from two further runs on that finer mesh, one without it and one with it and with the program's own choice of bands and screening cutoff, changes it by +0.13 eV. The numerical error is about ±0.26 eV, mostly from the basis. The basis's share of that error isn't measured for this crystal, but is taken as 40% of the correction, and at least 0.25 eV.", "The compact d levels of Ag converge very slowly with the basis in GW, so where they form a band edge, the gap rests on the DFT code's correction for that basis, and may be off by a few tenths of an eV.", "The gap with spin–orbit coupling isn't given as a value. The coupling leaves r²SCAN with little or no gap. Adding its shifts all the same would leave 0.56 eV, which may be far out.", "As is usual, this G₀W₀ takes only the self-energy's diagonal, and linearises the quasiparticle equation. The weights Z are from the runs without the basis correction.", "The DFT code gives the quasiparticle levels and their correction for the basis, and our own scripts extrapolate them in k-points and interpolate them onto a denser mesh of k-points."]}, "run_times": {"this_property": ["G₀W₀@HSE06 quasiparticle energies with their ground state (8 atoms, 24 k-points, 616 bands, 100 eV screening cutoff): 13 min on 16 vCPUs (AMD EPYC).", "G₀W₀@HSE06 quasiparticle energies with their ground state (8 atoms, 48 k-points, 616 bands, 100 eV screening cutoff): 16 min on 60 vCPUs (Intel Xeon).", "r²SCAN+rVV10 single point with band energies, 2 runs (8 atoms, 96 k-points): 53 s (bands at 2 k-points) and 72 s (bands at 19 k-points) on 4 vCPUs (AMD EPYC).", "G₀W₀@HSE06 quasiparticle energies without the basis correction, with their ground state (8 atoms, 48 k-points, 616 bands, 100 eV screening cutoff): 19 min on 4 vCPUs (Intel Xeon).", "G₀W₀@HSE06 quasiparticle energies with the basis correction, with their ground state (8 atoms, 48 k-points, 382 bands, 100 eV screening cutoff): 14 min on 4 vCPUs (Intel Xeon).", "r²SCAN single point, 2 runs (8 atoms): 8 s (36 k-points) and 18 s (144 k-points) on 4 vCPUs (AMD EPYC).", "r²SCAN single point with band energies (8 atoms, 96 k-points, bands at 141 k-points): 18 s on 16 vCPUs (AMD EPYC).", "r²SCAN single point with band energies, 3 runs (8 atoms, 96 k-points): from 19 s to 22 s (both of those: bands at 5 k-points) on 4 vCPUs, summing to 60 s.", "r²SCAN+SOC single point with band energies (8 atoms, 60 k-points, with a search for the band edges): 5.5 min on 16 vCPUs (AMD EPYC).", "Together these used 23 vCPU-hours."]}}